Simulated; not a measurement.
{"what": "The least recoil energy that knocks Al off a surface, as in sputtering and in the ion step of plasma atomic layer etching", "surface": "bare Al(100), then modified (added F: 32 in the cell, or 25.1 per nm²)", "kick": "It's given to the Al atom, along the outward normal.", "series": "Other records change the material, its ending, the modifier, its coverage, the kicked atoms or the angle.", "method": "Born–Oppenheimer molecular dynamics in plane-wave PAW DFT, with r²SCAN in VASP, a cutoff of 400 eV and no dipole correction. It has a shifted 2×2 mesh, Gaussian smearing of 0.2 eV, whose free energy it follows, and the PAW files Al and F.", "search": "The kicked atoms are given one common velocity, and the rest start still, at 0 K. Velocity Verlet moves them on VASP's forces, with no thermostat and a time step that keeps each move under about 0.1 Å. As bonds stretch, the electrons are solved again from spin-polarised starts, and a lower state is taken. A trial near the threshold then goes back to about where that state became the lower. The energy that it still gains is added to the outward motion of the kicked atoms and their ligands. A trial ends once the leading atom has turned back, or has come clear, with whatever it carries, by 2.5 Å more than the covalent radii's sum and at least 4 Å, or by 0.8 Å less once it's over the whole slab and pulled by under 0.2 eV/Å. One that does neither in 1.6 ps or 700 steps, or that nears the slab's next image, counts as not leaving. One that is clear counts as leaving if it has energy to spare. That is its kinetic energy along the normal, less the binding that remains and the numerical drift of the total energy, of which a hot molecule, or one with atoms that weren't kicked, is charged only its rise's share. The binding comes from the slab and the fragment calculated apart, each neutral and as it stands. Kicks are tried until one that takes it off and one that doesn't lie within 6%. That assumes that a stronger kick never does less, which can fail where the atom runs into others or can take them with it. Where that seemed likely, a weaker kick was tried too.", "limits": "This is one site and one direction, and counts only the first flight. What leaves is taken to be neutral, and the electrons stay in their lowest state that was found. Their total spin is free to change, which a real flight may be too quick for, and would then cost more. There are no vibrations, which would spread the threshold, and no spin–orbit coupling, which would lower it for a heavy open-shell atom. It isn't the ion energy at which sputtering begins, since an ion passes on only part of its energy, and that has to be turned outwards.", "check_against_measurements": "Three thresholds in r²SCAN were checked against electron-beam damage. A threshold's largest part is the energy to free an atom, which was checked by 24 elements' cohesive energies, without zero-point or spin–orbit terms. In r²SCAN those are a mean of 0.36 eV (6%) off, and the differences between elements 0.51 eV (25%), of which 94% have the right sign. The three thresholds meet the marks that were set beforehand, but those differences miss theirs, of 20%, so a comparison between elemental solids is rough. Al's own cohesive energy is 3.61 eV, 6.5% over the measured one (Kittel, 2005). Its bonds to other elements weren't checked.", "slab": "Al₈₀F₃₂, over 127 Å². The slab was cut from the bulk crystal, with 5 atomic layers. The lowest 2 are held at the bulk's places. The modified layer is the lowest, in r²SCAN+rVV10 in our DFT code, of those that learned potentials proposed after 28,990 trial structures. A plasma leaves a layer that is less ordered, and often thicker. Its lattice is r²SCAN+rVV10's, from our DFT code. Its free atoms were relaxed in r²SCAN in VASP, to a largest force of 0.04 eV/Å.", "threshold_in_r²SCAN": {"eV": 16.6, "between_eV": [15.89, 16.76], "found": "where the spare energy vanishes, by interpolation", "the_Al_leaves_just_above_it_as": "Al", "ratio_to_the_frozen_removal_energy": 1.0}, "the_kicked_atoms": {"about": "In r²SCAN, before the kick. Bonds are judged by distance, up to 1.25 times the covalent radii's sum, but none is counted between a compound's cations, and only one for an H on a non-metal. Bader's charges scatter by about 0.1 e between like atoms.", "kicked_mass_Da": 27.0, "depth_of_the_Al_under_the_highest_atom_Å": 1.16, "bonds_to_the_rest_Å": {"Al–F": [1.83, 1.83, 1.83, 1.83, 1.84, 1.86], "Al–Al": [2.82, 2.82]}, "in_the_way": "Going straight, a kicked Al would pass 1.41 Å from F 95. They're 1.83 Å apart at rest, and their covalent radii sum to 1.78. So it probably has to squeeze past, and the threshold may not be a measure of its bonds alone.", "Bader_charges_e": {"the_kicked_Al": 2.57, "mean_of_the_atoms_that_hold_it": {"Al": 2.57, "F": -0.87}}}, "frozen_removal_energy": {"about": "The energy to take the kicked atoms far away with every atom frozen, theirs and the slab's, as single points on the r²SCAN structure. The slab and the free atoms are each neutral, and each the lowest that a few starting spins led to. The other methods start from r²SCAN's electronic states, and only rVV10 has long-range dispersion. Nothing relaxes, so it's more than a desorption energy.", "eV": {"r²SCAN": 16.63, "r²SCAN+rVV10": 16.81, "PBEsol": 15.79, "RPBE": 14.3}, "the_methods": "agree that it costs energy", "spread_eV": 2.51, "spread_%_of_r²SCAN's": 15.1, "moments_in_r²SCAN_μB": {"free Al": 1, "the slab that is left": 0.91}, "note": "The slab that is left has 0.9 μB in PBEsol and 0.9 μB in RPBE."}, "trials_in_r²SCAN": [{"kick_eV": 15.89, "outcome": "Al comes clear, but would fall back", "after_fs": 164, "steps_calculated": 83, "highest_rise_Å": 6.05, "kinetic_energy_along_the_normal_eV": 0.18, "binding_that_remains_eV": 0.9, "spare_eV": -0.53, "gained_by_changes_of_spin_state_eV": 0.12, "drift_of_the_total_energy_%_of_the_kick": -1.2}, {"kick_eV": 16.76, "outcome": "Al leaves", "after_fs": 118, "steps_calculated": 68, "highest_rise_Å": 5.87, "kinetic_energy_along_the_normal_eV": 0.96, "binding_that_remains_eV": 1.05, "spare_eV": 0.11, "gained_by_changes_of_spin_state_eV": 0.09, "drift_of_the_total_energy_%_of_the_kick": -1.2}, {"kick_eV": 18.96, "outcome": "Al leaves", "after_fs": 90, "steps_calculated": 68, "highest_rise_Å": 5.9, "kinetic_energy_along_the_normal_eV": 2.76, "binding_that_remains_eV": 0.83, "spare_eV": 2.07, "gained_by_changes_of_spin_state_eV": 0.1, "drift_of_the_total_energy_%_of_the_kick": -0.7}, {"kick_eV": 23.58, "outcome": "Al leaves", "after_fs": 63, "steps_calculated": 65, "highest_rise_Å": 5.64, "kinetic_energy_along_the_normal_eV": 7.28, "binding_that_remains_eV": 1.65, "spare_eV": 5.73, "gained_by_changes_of_spin_state_eV": 0.1, "drift_of_the_total_energy_%_of_the_kick": -0.4}], "the_slowest_flight_that_left": {"about": "In r²SCAN, after the kick of 16.76 eV. The rise, the kinetic energy and the pull are along the normal, for the centre of mass of the kicked atoms with any ligands that hung on them, less any that have broken away. Their moment is that within the PAW spheres, which hold only part of it.", "columns": ["fs", "rise_Å", "kinetic_energy_eV", "the_cell's_potential_energy_eV", "pull_back_eV_per_Å", "moment_μB"], "rows": [[5.04, 0.54, 14.11, 2.55, 9.43, 0.0], [10.94, 1.07, 8.95, 5.72, 7.46, 0.0], [16.83, 1.51, 7.37, 5.36, 2.07, 0.2], [24.55, 2.05, 5.96, 7.17, 3.35, 0.26], [33.3, 2.58, 4.68, 8.46, 1.61, 0.0], [41.3, 3.03, 4.08, 9.78, 1.34, 0.0], [51.72, 3.56, 3.32, 10.5, 1.47, 0.0], [61.36, 4.01, 2.65, 10.48, 1.5, 0.0], [74.63, 4.54, 1.9, 11.72, 1.28, 0.0], [90.38, 5.07, 1.38, 11.41, 0.69, 0.06], [105.36, 5.52, 1.11, 11.72, 0.52, 0.07]], "hardest_pull_eV_per_Å": 10.59, "at_a_rise_of_Å": 0.71, "as_Al_comes_clear": {"angle_from_the_normal_deg": 2, "kinetic_energy_of_its_sideways_motion_eV": 0.0, "kinetic_energy_of_the_slab_eV": 3.41, "largest_move_of_an_atom_of_the_slab_Å": 0.96}}, "least_energy_of_a_particle_that_could_give_the_kick": {"about": "By the kinematics of one elastic head-on collision, from the r²SCAN threshold. They hold only for one direct hit from behind the atom, as by an electron that has crossed a thin foil, and aren't thresholds for a plasma's ions.", "an_ion_eV": {"He": 36.9, "Ne": 17.0, "Ar": 17.3, "Kr": 22.5, "Xe": 29.4}, "an_electron_keV": 174.0}, "tests_of_the_method": {"The frozen removal energy in r²SCAN on a Γ-centred 3×3 mesh": {"eV": 16.68, "difference_eV": 0.05, "difference_%": 0.3}}, "structure": {"about": "In Å, with atoms counted from 0.", "cell": [[11.281, 0.0, 0.0], [0.0, 11.281, 0.0], [0.0, 0.0, 25.6]], "symbols": ["Al", "Al", "Al", "Al", "Al", "Al", "Al", "Al", "Al", "Al", "Al", "Al", "Al", "Al", "Al", "Al", "Al", "Al", "Al", "Al", "Al", "Al", "Al", "Al", "Al", "Al", "Al", "Al", "Al", "Al", "Al", "Al", "Al", "Al", "Al", "Al", "Al", "Al", "Al", "Al", "Al", "Al", "Al", "Al", "F", "F", "F", "F", "F", "Al", "Al", "Al", "Al", "Al", "Al", "Al", "Al", "Al", "Al", "Al", "Al", "F", "F", "F", "Al", "Al", "Al", "Al", "Al", "Al", "Al", "Al", "Al", "Al", "Al", "Al", "F", "F", "F", "F", "F", "F", "Al", "Al", "Al", "Al", "Al", "Al", "Al", "Al", "Al", "Al", "Al", "Al", "F", "F", "F", "F", "F", "F", "F", "F", "F", "F", "F", "F", "F", "F", "F", "F", "F", "F"], "positions": [[1.41, 1.41, 2.0], [1.41, 4.23, 2.0], [1.41, 7.051, 2.0], [1.41, 9.871, 2.0], [4.23, 1.41, 2.0], [4.23, 4.23, 2.0], [4.23, 7.051, 2.0], [4.23, 9.871, 2.0], [7.051, 1.41, 2.0], [7.051, 4.23, 2.0], [7.051, 7.051, 2.0], [7.051, 9.871, 2.0], [9.871, 1.41, 2.0], [9.871, 4.23, 2.0], [9.871, 7.051, 2.0], [9.871, 9.871, 2.0], [2.82, 2.82, 3.994], [2.82, 5.64, 3.994], [2.82, 8.461, 3.994], [2.82, 0.0, 3.994], [5.64, 2.82, 3.994], [5.64, 5.64, 3.994], [5.64, 8.461, 3.994], [5.64, 0.0, 3.994], [8.461, 2.82, 3.994], [8.461, 5.64, 3.994], [8.461, 8.461, 3.994], [8.461, 0.0, 3.994], [0.0, 2.82, 3.994], [0.0, 5.64, 3.994], [0.0, 8.461, 3.994], [0.0, 0.0, 3.994], [4.21, 4.23, 6.07], [7.048, 4.231, 6.142], [9.892, 4.23, 6.064], [1.41, 4.23, 6.075], [5.531, 14.102, 8.109], [8.576, 5.641, 8.097], [0.041, 8.461, 8.081], [2.78, 11.281, 8.086], [7.066, 9.872, 9.905], [7.09, 5.641, 12.259], [-0.411, 5.641, 12.423], [3.313, 5.641, 12.424], [5.156, 5.641, 12.396], [-0.393, 7.05, 11.254], [3.304, 7.051, 13.584], [-2.26, 5.64, 12.396], [-0.403, 4.231, 13.582], [4.21, 7.051, 6.07], [7.048, 7.051, 6.142], [9.892, 7.051, 6.064], [1.41, 7.05, 6.075], [5.531, 16.922, 8.109], [8.576, 8.461, 8.097], [0.041, 11.281, 8.081], [2.78, 14.101, 8.086], [7.066, 12.692, 9.905], [7.09, 8.461, 12.259], [-0.411, 8.461, 12.423], [3.313, 8.461, 12.424], [5.156, 8.461, 12.396], [3.296, 7.051, 11.255], [1.452, 8.461, 12.415], [4.21, 9.871, 6.07], [7.048, 9.871, 6.142], [9.892, 9.871, 6.064], [1.41, 9.871, 6.075], [5.531, 19.742, 8.109], [8.576, 11.282, 8.097], [0.041, 14.101, 8.081], [2.78, 16.922, 8.086], [7.066, 15.512, 9.905], [7.09, 11.281, 12.259], [-0.411, 11.281, 12.423], [3.313, 11.281, 12.424], [-0.393, 12.691, 11.254], [7.086, 9.871, 13.389], [3.304, 12.691, 13.584], [3.296, 9.871, 11.255], [1.452, 11.281, 12.415], [-0.403, 9.871, 13.582], [4.21, 12.691, 6.07], [7.048, 12.691, 6.142], [9.892, 12.691, 6.064], [1.41, 12.691, 6.075], [5.531, 22.563, 8.109], [8.576, 14.102, 8.097], [0.041, 16.922, 8.081], [2.78, 19.742, 8.086], [7.066, 18.332, 9.905], [7.09, 14.101, 12.259], [-0.411, 14.101, 12.423], [3.313, 14.102, 12.424], [5.156, 14.101, 12.396], [3.304, 15.512, 13.584], [3.296, 12.691, 11.255], [1.452, 14.101, 12.415], [-2.26, 14.101, 12.396], [3.296, 4.23, 11.255], [-0.403, 7.051, 13.582], [1.452, 5.641, 12.415], [-0.403, 12.692, 13.582], [-2.26, 11.281, 12.396], [-0.393, 9.871, 11.254], [-0.393, 4.23, 11.254], [7.086, 15.511, 13.389], [7.086, 7.051, 13.389], [5.156, 11.281, 12.396], [3.304, 9.871, 13.584], [9.021, 8.46, 12.396], [7.086, 12.691, 13.389]], "held_atoms": [0, 1, 2, 3, 4, 5, 6, 7, 8, 9, 10, 11, 12, 13, 14, 15, 16, 17, 18, 19, 20, 21, 22, 23, 24, 25, 26, 27, 28, 29, 30, 31], "kicked_atoms": [43], "direction_of_the_kick": [0, 0, 1], "moves_of_over_0.2_Å_by_the_end_of_the_trial_at_16.76_eV": {"Al 41": [0.26, 0.0, 0.68], "Al 42": [-0.18, 0.0, 0.36], "Al 43": [-0.02, 0.01, 5.87], "F 44": [0.47, 0.01, 0.65], "F 45": [0.06, -0.07, 0.19], "F 46": [0.08, 0.14, 0.69], "F 48": [-0.59, -0.15, 0.2], "Al 56": [0.02, 0.01, 0.28], "Al 58": [0.11, 0.02, 0.23], "Al 60": [-0.09, -0.32, 0.61], "F 61": [0.26, -0.04, 0.5], "F 62": [0.07, 0.4, 0.33], "F 63": [-0.12, 0.0, 0.57], "Al 71": [0.0, 0.0, 0.27], "Al 72": [-0.12, 0.04, 0.24], "Al 75": [-0.03, 0.0, -0.43], "F 77": [0.22, 0.08, 0.17], "F 78": [0.08, -0.1, -0.29], "F 79": [0.01, 0.32, -0.58], "F 81": [-0.22, 0.06, -0.03], "Al 89": [0.02, -0.01, 0.28], "Al 90": [-0.12, -0.04, 0.25], "Al 91": [0.11, -0.03, 0.23], "Al 93": [-0.09, 0.33, 0.6], "F 94": [0.26, 0.04, 0.49], "F 95": [0.09, -0.13, 0.67], "F 96": [0.0, -0.33, -0.59], "F 97": [-0.12, 0.01, 0.56], "F 98": [-0.09, -0.07, -0.28], "F 99": [0.07, -0.41, 0.31], "F 100": [-0.59, 0.15, 0.2], "F 101": [-0.43, 0.01, 0.86], "F 102": [-0.22, -0.06, -0.04], "F 105": [0.07, 0.08, 0.2], "F 106": [0.45, -0.16, 0.32], "F 107": [0.46, 0.16, 0.33], "F 108": [0.2, -0.01, -0.19], "F 109": [0.08, 0.1, -0.29], "F 110": [-0.09, 0.08, -0.28], "F 111": [0.22, -0.08, 0.17]}}, "run_times": ["r²SCAN relaxation in VASP (112 atoms): 2,538 s on 32 vCPUs (AMD EPYC).", "single point in VASP (r²SCAN), 8 runs (111 to 112 atoms): 324 to 3,850 s each on 32 vCPUs (AMD EPYC, Intel Xeon).", "single points of a free atom or molecule in VASP, in several spin states (r²SCAN) (1 atoms): 30 s on 16 vCPUs (AMD EPYC).", "a leg of a r²SCAN trajectory in VASP, 16 runs (112 atoms): 3,074 to 11,726 s each on 32 vCPUs (AMD EPYC, Intel Xeon).", "single points in VASP (r²SCAN, r²SCAN+rVV10, PBEsol, RPBE), 2 runs (111 to 112 atoms): 495 to 3,928 s each on 32 vCPUs (AMD EPYC, Intel Xeon).", "single points of a free atom or molecule in VASP, in several spin states (r²SCAN, r²SCAN+rVV10, PBEsol, RPBE) (1 atoms): 40 s on 16 vCPUs (AMD EPYC).", "r²SCAN single point in VASP, with Bader's charges by critic2 (112 atoms): 424 s on 32 vCPUs (AMD EPYC)."]}